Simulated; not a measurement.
{"formula": "Ni2V8O15", "space_group": "C2/c", "property": "band gap", "method": {"name": "HSE06, without phonons or spin–orbit coupling", "program": "dft", "known_error": "In our tests on 44 magnetic insulators of 3d metals, HSE06 missed the measured gap, mostly an edge of absorption, by 0.7 eV on average, and was usually too wide."}, "notes": ["HSE06 can hold up moments and open a false gap in a compound that is really a metal, as many with one d electron or a mixed valence are.", "Coordinates of k are in the reciprocal axes of the conventional cell.", "The remaining notes are on the crystal's structure and ground state.", "r²SCAN+U can choose the wrong magnetic order, or give one to a crystal that really has none."], "caution": "Some of these results are doubtful; see the notes after them.", "structure": {"cell": {"a": 9.661, "b": 5.001, "c": 20.657, "beta": 94.2}, "sites": [["Ni", "8f", 0.1601, 0.2416, 0.1302], ["V", "8f", 0.0379, 0.2632, 0.9715], ["V", "8f", 0.0606, 0.2579, 0.8301], ["V", "8f", 0.14, 0.2549, 0.2702], ["V", "8f", 0.243, 0.2544, 0.5714], ["O", "4e", 0, 0.9417, 0.25], ["O", "8f", 0.0288, 0.4073, 0.1898], ["O", "8f", 0.07, 0.1145, 0.6094], ["O", "8f", 0.1029, 0.4364, 0.0476], ["O", "8f", 0.1289, 0.0925, 0.4886], ["O", "8f", 0.1619, 0.4105, 0.9119], ["O", "8f", 0.1909, 0.0619, 0.3497], ["O", "8f", 0.2307, 0.4031, 0.7859]], "relaxed_in": "r²SCAN+U (U = 2.4 eV on Ni and 1 eV on V)", "starting_structure": "a calculated one from the Materials Project"}, "values": {"band_gap_eV": 0.92, "gap_type": "direct", "valence_top_at": "zone-boundary point k = (1, 0, 0)", "conduction_bottom_at": "zone-boundary point k = (1, 0, 0)", "least_direct_gap_eV": 0.92, "sizes_of_the_largest_moments_within_atomic_spheres_μB": {"Ni": 1.66, "V": 1.51}}, "ground_state": {"method": "r²SCAN+U", "program": "dft", "energy_above_hull_meV_per_atom": 19, "band_gap_eV": 0.0, "magnetic_order": "ferrimagnetic"}, "notes_on_the_results": {"notes": ["Both edges belong to the majority spin.", "HSE06's state is the lower of two that were found with the d or f orbitals filled differently, by 2 meV per atom.", "The structure was relaxed as a metal's, since r²SCAN+U leaves it no gap.", "The remaining notes are on the crystal's structure and ground state.", "The lowest calculated mixture of competing phases rests on the fitted energy of Ni, with which that metal's compounds are usually off by 0.1 eV for each of its atoms, and seldom by over 0.3. Alloys and other metal-rich compounds of Ni are left out in r²SCAN+U, and one of them might lower the mixture.", "The crystal comes out as a metal with its U, which suits insulators: a U favours moments, and an order of charges or orbitals that would open a gap can be missed."]}, "run_times": {"this_property": ["HSE06 single point with band energies, 3 runs (50 atoms, 30 k-points, bands at 7 k-points, spin-polarised): 5.2 to 5.6 min each on 32 vCPUs (AMD EPYC), summing to 16 min.", "PBEsol+U single point, 2 runs (50 atoms, 9 k-points, spin-polarised): 28 to 37 s each on 4 vCPUs (AMD EPYC).", "PBEsol+U search for the lowest filling of the orbitals (50 atoms, 9 k-points, spin-polarised, light settings): 8.7 min on 16 vCPUs (AMD EPYC).", "Together these used 11 vCPU-hours."]}}